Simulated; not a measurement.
{"formula": "ZrPd2Bi", "space_group": "P4/mmm", "property": "Bader charges", "method": {"name": "r²SCAN, with Bader's analysis of the density", "program": "our DFT code", "known_error": "In our tests on over 100 crystals, our DFT code's and VASP's mean charges of an element differed by 0.01 e in the median, and by about 0.3 e at most, in perchlorates, where our DFT code's match a calculation with all the electrons."}, "notes": ["A Bader charge is not an oxidation state: in a salt it's usually smaller, and in an alloy it also counts how the atoms share the space.", "Our own script averages the atoms' charges, and gives any maximum of the density on a bond between two like atoms of a non-metal or metalloid to those atoms.", "Electrons between the atoms, as in an electride, count as an atom's unless the density has a maximum there.", "The values leave out spin–orbit coupling."], "structure": {"cell": {"a": 3.576, "c": 6.195}, "sites": [["Zr", "1a", 0, 0, 0], ["Pd", "2h", 0.5, 0.5, 0.2186], ["Bi", "1b", 0, 0, 0.5]], "relaxed_in": "r²SCAN", "starting_structure": "a calculated one from the Alexandria database"}, "values": {"mean_charges_e": {"Zr": 1.73, "Pd": -0.85, "Bi": -0.03}, "mean_basin_volumes_Å3": {"Zr": 13.7, "Pd": 20.5, "Bi": 24.6}}, "ground_state": {"method": "r²SCAN", "program": "our DFT code", "energy_above_hull_meV_per_atom": 104, "magnetic_order": "none"}, "run_times": {"this_property": ["Our DFT code, r²SCAN single point with Bader charges (4 atoms, 2,700 k-points): 19 s on 4 vCPUs (AMD EPYC)."]}}